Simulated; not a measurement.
{"subject": "Segregation of C as an interstitial to the Σ9 (221)[1-10] symmetric tilt boundary of NiAl (CsCl type)", "series": ["Guests as interstitials at the Σ9 (221)[1-10] symmetric tilt boundary of NiAl (CsCl type), in which the guest changes", "C as an interstitial at the grain boundaries of NiAl (CsCl type), in which the boundary changes"], "method": "Plane-wave PAW r²SCAN, at a cutoff of 480 eV, with no spin–orbit coupling, zero-point energy or entropy. The periodic cell has 168 sites and one guest for every 0.74 nm² of the boundary, 8.6 Å from its images. Its size is fixed, and its second boundary, whose atoms are held, is 13.9 Å away. The learned potential PET-MAD proposed forms at the boundary from 66 starts. r²SCAN relaxed 6 of those forms, mostly the likeliest to be lowest. The perfect crystal, in a cell of 128 sites, was searched likewise. Throughout, the perfect crystal included, the guest is an added atom. It may prefer another sort of site, which isn't compared here. A guest beside a vacancy wasn't tried, and a large one may lie lower there. Relaxations ran to 0.015 eV/Å, looser than the program's default, on 5 k-points with a Gaussian smearing of 0.25 eV. Each energy is a single point on 30 k-points, at a smearing of 0.15 eV, with a search for lower electronic states, extrapolated to no smearing. In those the program solves a few k-points and interpolates to the rest, which isn't its default, and the search's trials take a coarser mesh. The other cells' meshes are about as dense. The other methods are such single points on r²SCAN's lowest structures, scaled to their own volume of NiAl: PBEsol (390 eV, lengths × 0.9993) and RPBE (390 eV, lengths × 1.0186). Neighbours are an element's atoms up to 1.25 times as far as its nearest. A segregation energy is a form's energy less that of the guest's lowest form in the perfect crystal, so a negative one means that the boundary binds it. Whether the guest would dissolve or precipitate isn't tested.", "known_errors": "In our tests on 6 cases in conducting compounds, twice the area moved the lowest segregation energy by 0.03 eV on average (3% of the mean size, and at most 0.05 eV), and the change in the work of separation by 0.02 eV on average (2% of the mean size, and at most 0.03 eV). Harder searches on other potentials found a form over 0.05 eV lower, in the bulk or at the boundary, in 1 of 20 random cases, and on the faces in 1 of 20. The wider cells were of NiAl, RuAl and TiN, the searches were in those, ZrN and TaN, and neither had a silicide or an antisite. An added guest in a conducting compound has many forms. ", "lab_check": "Too few measurements could be compared to pass or fail our segregation energies in conducting compounds. Against the only one, a loosely measured free energy in NiAl, r²SCAN bound the guest too strongly, by 438% of the measured size.", "clean_boundary": {"method": "r²SCAN", "crystal": "CsCl type", "sigma": 9, "disorientation_deg": 38.94, "energy_J_m2": 1.198, "excess_volume_A": 0.5, "roomiest_hole_radius_A": 2.11, "roomiest_hole_radius_in_the_bulk_A": 1.6, "repeat_in_coincidence_cells": 1, "found_by": "A search of 5,180 trials on interatomic potentials, ranked by the learned PET-MAD, varied the grains' slide, the boundary's number of atoms and its repeat, at the crystal's composition. r²SCAN relaxed the lowest candidates, and this is the lowest of those that ended soundly, or the simplest that ties with it. Another form lies within 3% of its energy."}, "in_the_perfect_crystal": [{"form": "interstitial", "r²SCAN": {"nearest_site_of_the_clean_cell_A": 1.43, "guest_to_neighbours_A": {"Al": [1.85, 1.86], "Ni": [1.95, 1.95, 1.95, 1.95]}, "guest_Voronoi_volume_A3": 7.1, "largest_move_of_the_host_A": 0.42, "guest_Bader_charge_e": -1.99}}, {"form": "interstitial", "r²SCAN": {"nearest_site_of_the_clean_cell_A": 1.43, "guest_to_neighbours_A": {"Ni": [1.8, 1.8], "Al": [2.04, 2.04, 2.04, 2.04]}, "guest_Voronoi_volume_A3": 7.5, "largest_move_of_the_host_A": 0.37, "guest_Bader_charge_e": -2.45, "above_the_lowest_eV": 0.06}}], "at_the_boundary": [{"form": "interstitial, 1.4 Å from the plane", "such_places_per_nm2": 8.13, "r²SCAN": {"nearest_site_of_the_clean_cell_A": 1.75, "guest_to_neighbours_A": {"Ni": [1.91, 1.96], "Al": [1.99, 2.01, 2.13, 2.19]}, "guest_Voronoi_volume_A3": 9.1, "largest_move_of_the_host_A": 0.25, "guest_Bader_charge_e": -2.35, "segregation_energy_eV": -1.14}}, {"form": "interstitial, 1.6 Å from the plane", "such_places_per_nm2": 8.13, "r²SCAN": {"nearest_site_of_the_clean_cell_A": 1.66, "guest_to_neighbours_A": {"Ni": [1.84, 1.91], "Al": [2.02, 2.03, 2.04, 2.1]}, "guest_Voronoi_volume_A3": 8.2, "largest_move_of_the_host_A": 0.22, "guest_Bader_charge_e": -2.37, "segregation_energy_eV": -1.11}}, {"form": "interstitial, 0.3 Å from the plane", "such_places_per_nm2": 4.06, "r²SCAN": {"nearest_site_of_the_clean_cell_A": 1.65, "guest_to_neighbours_A": {"Ni": [1.86], "Al": [2.0, 2.0, 2.1, 2.1, 2.12]}, "guest_Voronoi_volume_A3": 8.6, "largest_move_of_the_host_A": 0.21, "guest_Bader_charge_e": -2.76, "segregation_energy_eV": -1.07}}, {"form": "interstitial, 3.1 Å from the plane", "such_places_per_nm2": 4.06, "r²SCAN": {"nearest_site_of_the_clean_cell_A": 1.41, "guest_to_neighbours_A": {"Ni": [1.77, 1.78, 1.81], "Al": [2.09, 2.1, 2.1]}, "guest_Voronoi_volume_A3": 7.2, "largest_move_of_the_host_A": 0.38, "guest_Bader_charge_e": -1.93, "segregation_energy_eV": -1.01}}, {"form": "interstitial, 2.5 Å from the plane", "such_places_per_nm2": 8.13, "r²SCAN": {"nearest_site_of_the_clean_cell_A": 1.65, "guest_to_neighbours_A": {"Ni": [1.83, 1.85, 1.87], "Al": [2.0, 2.08, 2.11]}, "guest_Voronoi_volume_A3": 7.6, "largest_move_of_the_host_A": 0.28, "guest_Bader_charge_e": -1.97, "segregation_energy_eV": -0.99}}, {"form": "interstitial, 1.4 Å from the plane", "such_places_per_nm2": 4.06, "r²SCAN": {"nearest_site_of_the_clean_cell_A": 1.48, "guest_to_neighbours_A": {"Ni": [1.86, 1.86, 1.93], "Al": [1.95, 1.96]}, "guest_Voronoi_volume_A3": 9.2, "largest_move_of_the_host_A": 0.48, "guest_Bader_charge_e": -1.76, "segregation_energy_eV": -0.97}}], "lowest_form": {"segregation_energy_eV": {"r²SCAN": -1.14, "PBEsol": -1.06, "RPBE": -0.98}, "agreement": "The methods agree on the sign. In r²SCAN, PBEsol and RPBE the boundary binds the guest. They span 0.16 eV, or 14% of the largest."}, "cohesion": {"method": "The cell is parted at a weak cut, though not the weakest, by 13 Å of vacuum, with a dipole correction, and relaxed. The change in the work of separation is the guest's energy on the faces less that in its lowest form at the boundary (Rice and Wang's measure), so a positive one strengthens it and a negative one embrittles it. This is ideal brittle parting, with no plasticity, and it matters only as far as the guest gathers there. r²SCAN relaxed 2 of the potential's forms on the faces.", "lab_check": "Too few measurements could be compared to pass or fail our changes to cohesion in conducting compounds. r²SCAN had the right sign for 0 of 2 guests that mechanical tests find to strengthen NiAl's boundaries, or for 2 of 2 with the guest left where the cut finds it. No other compound was checked.", "with_the_guest_in_its_lowest_form_on_or_just_under_either_face": {"form": "added, 0.5 Å beyond the outermost plane of a face that ends in Ni", "r²SCAN": {"guest_to_neighbours_A": {"Ni": [1.81, 1.83, 1.83], "Al": [2.15]}, "largest_move_of_the_host_A": 0.28, "guest_Bader_charge_e": -1.0, "change_in_work_function_eV": 0.39, "segregation_energy_eV": -2.55}, "change_in_work_of_separation_eV_per_guest": {"r²SCAN": -1.4, "PBEsol": -1.28, "RPBE": -1.17}, "at_this_coverage": {"r²SCAN": {"J_m2": -0.3, "percent_of_the_clean_work": -7.5}}, "agreement": "The methods agree on the sign. In r²SCAN, PBEsol and RPBE it lowers the work of this parting, which may not be the easiest. They span 0.23 eV, or 16% of the largest."}, "with_the_guest_left_where_that_cut_finds_it": "the same form"}, "structure": {"about": "The lowest form at the boundary, relaxed in r²SCAN, in Å, from the guest outwards. The boundary is normal to z.", "cell": [[6.075, 6.075, 0.0], [-6.075, 6.075, 0.0], [0.0, 0.0, 27.729]], "atoms": "C 0.00 0.00 0.00; Ni 1.24 1.46 -0.05; Ni 1.27 -0.64 1.35; Al 1.38 -0.85 -1.15; Al -0.97 0.84 1.54; Al -0.89 1.13 -1.58; Al -0.87 -1.83 0.83; Ni -0.85 3.08 -0.06; Ni 1.15 -3.02 0.02; Ni -2.94 1.42 -0.07; Ni 1.15 1.98 2.33; Ni -0.83 -0.89 -3.05; Al -3.02 -0.76 -1.06; Ni -2.99 -0.65 1.40; Al -0.84 -2.86 -1.62; Ni -0.89 -1.27 3.17; Al 3.24 0.85 1.42; Al 1.16 3.19 -1.62; Al 1.19 0.23 -3.64; Al 1.15 0.03 3.68; Al 3.25 1.29 -1.68; Al 3.22 -2.06 0.89; Ni 1.19 -2.50 -2.78; Al 1.15 -2.67 2.64; Ni -2.86 -2.96 -0.02; Ni -2.95 1.98 2.29; Al 1.15 4.02 0.91; Al -0.88 3.38 2.65; Ni -0.87 1.39 4.07; Ni 3.20 -0.84 -2.89; Ni -0.83 1.53 -4.10; Al -2.85 3.13 -1.63; Al -2.87 0.21 -3.60; Ni 3.17 -1.23 3.13; Ni -0.85 3.62 -2.77; Ni -0.86 -4.00 2.24; Ni -2.87 -2.44 -2.77; Al -2.91 0.04 3.68; Ni -0.85 -4.65 -0.11; Al -2.90 -2.68 2.64; Al -4.96 0.81 1.40; Al 1.15 -4.82 -1.67; Ni 3.17 1.41 4.06; Al 5.21 -0.76 -1.07; Al -0.84 -3.08 -4.37; Ni 5.21 -0.66 1.35; Al 1.19 3.02 -4.36; Ni 3.22 1.55 -4.16; Al 1.14 2.76 4.60; Ni 1.18 -1.81 -5.10; Ni 1.15 -1.99 5.05; Al -0.84 -0.44 -5.49; Al -0.87 -0.63 5.55; Al -0.88 -3.32 4.59; Ni -4.91 -0.85 -2.94; Ni 1.13 4.83 3.17; Al -2.86 3.01 -4.37; Al -2.90 2.76 4.58; Ni -2.86 -1.81 -5.10; Ni 1.19 0.98 -5.95; Ni -2.91 -1.99 5.06; Ni 1.15 0.72 6.04; Ni 1.19 -4.54 -4.16; Ni 1.15 -4.67 4.07; Al 5.19 0.08 3.63; Al 3.21 -0.45 -5.46; Al 5.23 0.23 -3.61; Al 3.17 -0.62 5.53; Ni -0.88 4.11 5.02; Ni -2.86 0.97 -5.93; Ni -0.83 4.27 -5.09; Ni -2.89 0.72 6.03; Al -0.87 2.07 6.47; Al -0.84 2.28 -6.44; Al -4.89 -0.45 -5.47; Ni -0.84 -2.44 -6.89; Al -4.93 -0.62 5.55; Al 3.18 2.05 6.47; Ni -0.87 -2.67 6.99; Al 3.21 2.29 -6.46; Al 1.18 -1.08 -7.41; Al 1.18 -3.79 -6.46; Al 1.15 -1.31 7.42; Al 1.15 -4.02 6.47; Ni 1.16 3.42 7.00; Ni 1.19 3.64 -6.89; Ni -0.84 -5.11 -5.95; Ni -0.84 0.27 -7.85; Ni 3.21 -2.44 -6.88; Ni 5.20 0.72 6.01; Ni -0.87 0.01 7.94; Al -2.87 -1.07 -7.41; Al -2.89 -1.31 7.42; Ni 3.18 -2.66 6.99; Ni 3.21 0.26 -7.85; Ni 3.18 0.00 7.93; Al 1.18 1.61 -8.33; Al 1.16 1.42 8.41; Al -0.87 4.77 7.41; Al -2.87 1.61 -8.33; Al -0.84 4.99 -7.40; Al -2.89 1.42 8.41; Ni -0.87 2.79 8.78; Ni -4.90 0.26 -7.85; Ni -4.92 0.00 7.94; Ni -0.85 2.97 -8.82; Ni 1.17 -3.10 -8.83; Ni 1.15 -3.30 8.79; Al -0.85 -4.46 -8.34; Al -0.85 -1.76 -9.29; Al -0.87 -4.66 8.40; Ni 3.19 2.77 8.79; Al -0.87 -2.04 9.51; Ni -2.87 -3.10 -8.83; Ni 1.16 -0.58 9.73; Ni 1.17 -0.40 -9.81; Al 3.20 -1.77 -9.29; Ni -2.89 -0.58 9.73; Ni -2.88 -0.40 -9.80; Al 3.18 -2.04 9.51; Al -0.85 0.95 -10.21; Al 1.17 4.31 -9.29; Al -0.86 0.74 10.27; Al 1.16 4.03 9.51; Al 3.20 0.95 -10.20; Al 3.19 0.73 10.27; Ni 1.17 2.24 -10.71; Ni 5.21 -0.58 9.72; Ni 5.22 -0.40 -9.80; Ni 1.16 1.81 10.93; Ni -2.88 2.24 -10.71; Al -4.90 0.95 -10.21; Al -4.91 0.73 10.27; Ni -0.86 -3.83 -10.71; Ni -2.89 1.81 10.93; Ni 1.16 -2.66 11.10; Al 1.17 -2.38 -11.24; Ni -0.86 3.42 11.10; Ni -0.85 -0.98 -11.58; Ni -0.86 -4.26 10.93; Ni -2.89 -2.66 11.10; Al -2.88 -2.38 -11.24; Al -0.86 3.69 -11.23; Ni 3.20 -0.98 -11.58; Al 1.16 -0.28 12.21; Al -0.86 -2.22 12.25; Al 1.17 0.18 -12.49; Al -2.89 -0.28 12.21; Ni -4.91 -0.98 -11.58; Ni -0.86 1.64 -12.50; Al -2.88 0.18 -12.49; Al 3.19 -2.22 12.25; Al 1.16 3.85 12.25; Al -0.86 1.74 12.80; Ni 3.19 1.64 -12.50; Al 5.21 -0.28 12.21; Al 3.19 1.74 12.80; Ni 1.17 -4.43 -12.50; Al -0.86 -3.05 -12.96; Al 1.17 3.02 -12.96; Al 5.22 0.18 -12.49; Al 1.16 -4.34 12.80; Al -2.88 3.02 -12.96; Ni -0.86 -0.44 13.77; Ni 1.16 -2.11 13.84; Ni 3.19 -0.44 13.77; Ni -2.89 -2.11 13.84; Ni -0.86 3.97 13.84; Ni -4.91 -0.44 13.77"}, "run_times": ["relaxations with the learned potential PET-MAD, which propose the guest's sites, 3 runs (128 to 168 atoms): 186 to 524 s each on 16 vCPUs (AMD EPYC).", "r²SCAN relaxation, 12 runs (128 to 169 atoms): 86 to 447 s each on 8 vCPUs (AMD EPYC, Intel Xeon).", "r²SCAN single point, with a search for lower electronic states, in the DFT code, 4 runs (128 to 169 atoms): 30 to 69 s each on one H200.", "r²SCAN single point, with a search for lower electronic states, in the DFT code, 2 runs (129 to 168 atoms): 35 to 75 s each on one H100.", "PBEsol stresses of the perfect crystal, for its lattice, in the DFT code (2 atoms): 5 s on 16 vCPUs (AMD EPYC).", "PBEsol single point, with a search for lower electronic states, in the DFT code, 5 runs (128 to 169 atoms): 18 to 37 s each on one H200.", "RPBE stresses of the perfect crystal, for its lattice, in the DFT code (2 atoms): 7 s on 16 vCPUs (AMD EPYC).", "RPBE single point, with a search for lower electronic states, in the DFT code (129 atoms): 31 s on one H100.", "RPBE single point, with a search for lower electronic states, in the DFT code, 4 runs (128 to 169 atoms): 18 to 30 s each on one H200.", "r²SCAN single point, with a search for lower electronic states, in the DFT code, 7 runs (168 to 169 atoms): 582 to 1,915 s each on 16 vCPUs (AMD EPYC, Intel Xeon).", "PBEsol single point, with a search for lower electronic states, in the DFT code (168 atoms): 250 s on 16 vCPUs (AMD EPYC).", "RPBE single point, with a search for lower electronic states, in the DFT code (168 atoms): 419 s on 16 vCPUs (AMD EPYC).", "r²SCAN relaxation, 4 runs (168 to 169 atoms): 13 to 17 s each on one H200."]}